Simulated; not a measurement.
{"formula": "Ba4ZrN4", "space_group": "P-1", "property": "band gap", "method": {"name": "HSE06, without phonons or spin–orbit coupling, but for the values that name the coupling", "program": "dft", "known_error": "In our tests on 150 semiconductors to which it gave 1 to 4 eV, HSE06 missed the measured gap by 0.3 eV on average, and was up to about 1 eV too narrow in ionic ones."}, "notes": ["Coordinates of k are in the reciprocal axes of the conventional cell."], "values": {"band_gap_eV": 1.84, "gap_type": "indirect, but nearly direct", "valence_top_at": "zone-boundary point k = (0.5, 0.5, 0)", "conduction_bottom_at": "Γ", "least_direct_gap_eV": 1.85, "least_direct_gap_at": "zone-boundary point k = (0.5, 0.5, 0)", "band_gap_with_spin_orbit_eV": 1.84}, "structure": {"cell": {"a": 6.857, "b": 6.87, "c": 9.99, "alpha": 71.71, "beta": 78.7, "gamma": 65.79}, "sites": [["Ba", "2i", 0.2152, 0.4766, 0.118], ["Ba", "2i", 0.2367, 0.9204, 0.3378], ["Ba", "2i", 0.2453, 0.2618, 0.5351], ["Ba", "2i", 0.2824, 0.008, 0.9368], ["Zr", "2i", 0.2801, 0.6578, 0.7419], ["N", "2i", 0.0366, 0.8265, 0.8725], ["N", "2i", 0.1114, 0.6786, 0.5785], ["N", "2i", 0.4486, 0.3462, 0.8746], ["N", "2i", 0.487, 0.832, 0.6858]], "relaxed_in": "r²SCAN", "starting_structure": "a calculated one from the Materials Project"}, "ground_state": {"method": "r²SCAN", "program": "dft", "energy_above_hull_meV_per_atom": 20, "band_gap_eV": 1.3, "magnetic_order": "none"}, "notes_on_the_results": {"notes": ["Spin–orbit coupling doesn't change the gap in r²SCAN on this structure, and so is taken not to change HSE06's."]}, "run_times": {"this_property": ["HSE06 single point with band energies (18 atoms, 48 k-points, bands at 5 k-points): 32 s on 32 vCPUs (AMD EPYC).", "r²SCAN+SOC single point with band energies (18 atoms, 24 k-points, with a search for the band edges over many further k-points): 20 s on 16 vCPUs (AMD EPYC).", "Together these used 22 vCPU-minutes.", "Of these, the runs added for a study of the band edges with spin–orbit coupling (methods run: r²SCAN+SOC) used 5.3 vCPU-minutes.", "A calculation may also rest on runs that weren't added for it."]}}